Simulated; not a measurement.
{"formula": "LiGeBO4", "space_group": "I-4", "property": "infrared spectrum", "method": {"name": "r²SCAN, from the harmonic vibrations at Γ and the Born charges", "program": "dft", "known_error": "In our tests of r²SCAN on 200 measured infrared and Raman lines of 41 crystals, half of the frequencies were within 1.6% and nine in ten within 7%, soft ones worst, but no intensity was compared with a measurement."}, "notes": ["By symmetry, the optical modes are 3A, seen in Raman spectra alone; and 5B + 5E, seen in both Raman and infrared spectra.", "Only a few kinds of bond are examined in naming a mode's motion, so it may also stretch others.", "The lines are at their harmonic, transverse frequencies. Stability away from Γ wasn't calculated. Intensities are areas, averaged over directions and for a mole of the formula as it's written. A relative one has the largest as 100, and is null where symmetry forbids the line. Brackets give the direction of the field that is absorbed. Only the main shares of the kinetic energy are given.", "The remaining notes are on the crystal's structure and ground state.", "The gap in r²SCAN is typically 20 to 30% too narrow, by our tests."], "structure": {"cell": {"a": 4.496, "c": 6.909}, "sites": [["Li", "2a", 0, 0, 0], ["Ge", "2b", 0, 0, 0.5], ["B", "2c", 0, 0.5, 0.25], ["O", "8g", 0.1706, 0.287, 0.3679]], "relaxed_in": "r²SCAN", "starting_structure": "a measured one from the Crystallography Open Database"}, "values": {"infrared_active_lines": 10, "strongest_line_cm-1": 924, "its_intensity_km_per_mol": 2251, "total_intensity_km_per_mol": 5222, "highest_polar_longitudinal_frequency_cm-1": 1095, "lines": [{"frequency_cm-1": 242, "symmetry": "E (⊥ c)", "relative_intensity": 5, "raman_active": true, "kinetic_energy": "O 91%", "motion": "turns BO₄ groups"}, {"frequency_cm-1": 308, "symmetry": "B (∥ c)", "relative_intensity": 0, "raman_active": true, "kinetic_energy": "Li 75%, Ge 18%"}, {"frequency_cm-1": 375, "symmetry": "B (∥ c)", "relative_intensity": 24, "raman_active": true, "kinetic_energy": "O 55%, Ge 25%, Li 19%"}, {"frequency_cm-1": 414, "symmetry": "A", "relative_intensity": null, "raman_active": true, "kinetic_energy": "O 100%", "motion": "bends BO₄ groups"}, {"frequency_cm-1": 420, "symmetry": "E (⊥ c)", "relative_intensity": 6, "raman_active": true, "kinetic_energy": "Li 82%"}, {"frequency_cm-1": 474, "symmetry": "E (⊥ c)", "relative_intensity": 31, "raman_active": true, "kinetic_energy": "O 54%, Ge 25%"}, {"frequency_cm-1": 532, "symmetry": "A", "relative_intensity": null, "raman_active": true, "kinetic_energy": "O 100%", "motion": "turns BO₄ groups"}, {"frequency_cm-1": 602, "symmetry": "B (∥ c)", "relative_intensity": 0, "raman_active": true, "kinetic_energy": "O 94%", "motion": "bends BO₄ groups"}, {"frequency_cm-1": 750, "symmetry": "B (∥ c)", "relative_intensity": 2, "raman_active": true, "kinetic_energy": "O 78%", "motion": "bends BO₄ groups"}, {"frequency_cm-1": 801, "symmetry": "E (⊥ c)", "relative_intensity": 11, "raman_active": true, "kinetic_energy": "O 84%", "motion": "bends BO₄ groups"}, {"frequency_cm-1": 904, "symmetry": "B (∥ c)", "relative_intensity": 52, "raman_active": true, "kinetic_energy": "B 75%, O 25%", "motion": "stretches B–O antisymmetrically"}, {"frequency_cm-1": 917, "symmetry": "A", "relative_intensity": null, "raman_active": true, "kinetic_energy": "O 100%", "motion": "stretches B–O symmetrically"}, {"frequency_cm-1": 924, "symmetry": "E (⊥ c)", "relative_intensity": 100, "raman_active": true, "kinetic_energy": "B 75%, O 25%", "motion": "stretches B–O antisymmetrically"}]}, "ground_state": {"method": "r²SCAN", "program": "dft", "energy_above_hull_meV_per_atom": 0, "magnetic_order": "none"}, "notes_on_the_results": {"notes": ["The Born charges, as means over directions and each element's atoms, are 1.08 for Li, 3.33 for Ge, 2.51 for B and −1.73 for O. A line's dipole needn't follow from the mean Born charges, since their principal values run from −2.61 to −1.14 for O."]}, "run_times": {"this_property": ["r²SCAN DFPT Γ-point phonons, permittivity and Born charges with their ground state (7 atoms, 5×5×5 k-mesh, further k-points of its own for the field's response): 13 s on 4 vCPUs (AMD EPYC 9R45)."]}}